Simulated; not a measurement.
{"formula": "MnO(SeO4)", "space_group": "C2/c", "property": "lattice thermal conductivity", "of": {"temperature_K": 600}, "method": {"name": "the phonons' Boltzmann equation with three-phonon, four-phonon and isotope scattering but none by spins, and wave-like tunnelling between branches, on forces from r²SCAN+U", "program": "The DFT code, phono3py 4.13 and FourPhonon 1.3, with our own scripts for the force constants", "known_error": "In our test of r²SCAN near 300 K on 44 crystals that are bonded in three dimensions, it lay typically 13% above single crystals' measured values and 50% above polycrystals', and one in ten was off by a factor of 2. None of those was a metal or a magnet, or held hydrogen."}, "notes": ["The crystal is taken as perfectly ordered, and any mixing of its elements on one kind of site, as in a solid solution, would usually lower the conductivity, and greatly if their masses differ widely.", "The conductivity is a mean over directions, for the perfect lattice as it is at 0 K, whether or not that survives to this temperature.", "The force constants were fitted to the forces in 100 randomly displaced supercells, with Born charges found by perturbation theory with PBEsol+U, on the crystal as relaxed in that, with a U of 3.9 eV on Mn.", "The forces are those of the antiferromagnetic state that was calculated, at 0 K. Heat that the spins carry is left out, and so is their scattering of phonons. That scattering would lower the lattice's part, above all where the spins are disordered. In our test at 300 K, MnF₂, MnO and MnTe, and NiO and Fe₂O₃ with a U, came out at 0.7 to 1.4 times their measured conductivities, but Cr₂O₃ at 3.4 times.", "The strongest bonds set the cubic forces' share, which says little of a loosely held atom.", "The carriers' medians are weighted by the heat that each mode carries, and that of the free path needn't be the product of the other two. These medians follow whichever modes still carry the heat, so more scattering can raise them.", "Branches are counted from the lowest at each wavevector.", "The phonons' mesh has 490 wavevectors, and a listed mode's share of the heat is that of all its equivalent wavevectors together. The modes nearest Γ also stand for the longer waves that the mesh misses, so their shares, and those of the lowest frequencies, depend on the mesh. The four-phonon rates are sampled at random, so the lifetime and share of a mode that is scattered mostly that way can be far off.", "Tunnelling between branches is in the conductivity, and is left out of the shares of the heat and of the medians.", "The grains' walls are taken to scatter every phonon. The values by axis within one grain have the bulk crystal's tunnelling.", "An element's sites are numbered in the order in which the structure lists them.", "The heat capacity and the diffusivity too are the vibrations' alone.", "Wavevectors q are in the reciprocal axes of the conventional cell.", "The remaining notes are on the crystal's structure and ground state.", "In our tests on oxides, the gap in r²SCAN with a U missed measured ones by 0.5 eV on average, and was about as often too wide as too narrow.", "r²SCAN+U can choose the wrong magnetic order, or give one to a crystal that really has none."], "values": {"conductivity_W_per_m_K": 4.0, "conductivity_by_axis_W_per_m_K": {"a": 3.1, "b": 3.4, "c": 5.2}, "principal_conductivities_W_per_m_K": [3.1, 3.4, 5.7], "isotopically_pure_conductivity_W_per_m_K": 4.0, "conductivity_in_100_nm_grains_W_per_m_K": 3.4, "conductivity_by_axis_within_one_100_nm_grain_W_per_m_K": {"a": 2.6, "b": 2.8, "c": 4.5}, "frequency_below_which_heat_is_carried_in_100_nm_grains_cm-1": {"50%": 92, "90%": 587}, "percent_of_heat_by_the_lowest_three_branches_in_100_nm_grains": 63, "lattice_thermal_diffusivity_mm2_per_s": 1.3, "isochoric_heat_capacity_MJ_per_m3_K": 3.11, "heat_carriers": {"median_free_path_nm": 12, "median_speed_km_per_s": 3.4, "median_lifetime_ps": 3.1, "percent_of_heat_capacity_that_carries_half_the_heat": 1.3}, "frequency_below_which_heat_is_carried_cm-1": {"50%": 81, "90%": 453}, "percent_of_heat_by_frequency_cm-1": {"0 to 100": 63, "100 to 200": 17, "200 to 300": 5, "300 to 400": 3, "400 to 500": 3, "500 to 600": 2, "600 to 700": 4, "over 700": 3}, "percent_of_heat_by_branch": {"1": 22, "2": 28, "3": 19, "4": 5, "5": 2, "6": 1, "7 to 42": 23}, "modes_that_carry_the_most_heat": [{"branch": 3, "at": "q = (0, 1/5, 0)", "equivalent_wavevectors": 2, "frequency_cm-1": 46, "speed_km_per_s": 5.6, "lifetime_ps": 18, "percent_of_heat": 3.3}, {"branch": 2, "at": "q = (0, 0, 1/7)", "equivalent_wavevectors": 2, "frequency_cm-1": 33, "speed_km_per_s": 4.4, "lifetime_ps": 26, "percent_of_heat": 2.5}, {"branch": 3, "at": "q = (0, 1/5, 1/7)", "equivalent_wavevectors": 4, "frequency_cm-1": 66, "speed_km_per_s": 5.7, "lifetime_ps": 6.8, "percent_of_heat": 2.1}, {"branch": 3, "at": "q = (0, 0, 1/7)", "equivalent_wavevectors": 2, "frequency_cm-1": 56, "speed_km_per_s": 7.0, "lifetime_ps": 7.7, "percent_of_heat": 1.9}, {"branch": 3, "at": "q = (1/7, 0, 0)", "equivalent_wavevectors": 2, "frequency_cm-1": 47, "speed_km_per_s": 6.0, "lifetime_ps": 10.0, "percent_of_heat": 1.9}, {"branch": 1, "at": "q = (1/7, 0, 0)", "equivalent_wavevectors": 2, "frequency_cm-1": 25, "speed_km_per_s": 3.2, "lifetime_ps": 30, "percent_of_heat": 1.6}, {"branch": 1, "at": "q = (1/7, 1/5, −1/7)", "equivalent_wavevectors": 4, "frequency_cm-1": 32, "speed_km_per_s": 3.3, "lifetime_ps": 16, "percent_of_heat": 1.6}, {"branch": 3, "at": "q = (1/7, 0, −1/7)", "equivalent_wavevectors": 2, "frequency_cm-1": 56, "speed_km_per_s": 6.9, "lifetime_ps": 6.2, "percent_of_heat": 1.6}], "heat_capacity_weighted_anharmonic_linewidth_percent_of_frequency": 3.9, "cubic_forces_at_classical_thermal_displacements_percent_of_harmonic": 22, "four_phonon_percent_of_heat_carrying_phonons_scattering": 17, "tunnelling_percent_of_conductivity": 13}, "structure": {"cell": {"a": 6.434, "b": 8.359, "c": 6.822, "beta": 113.72}, "sites": [["Mn", "4a", 0, 0, 0], ["Se", "4e", 0, 0.3172, 0.25], ["O", "4e", 0, 0.9349, 0.25], ["O", "8f", 0.118, 0.2091, 0.1193], ["O", "8f", 0.1895, 0.4323, 0.4322]], "relaxed_in": "r²SCAN+U (U = 1.7 eV on Mn)", "starting_structure": "a calculated one from the Materials Project"}, "ground_state": {"method": "r²SCAN+U", "program": "dft", "energy_above_hull_meV_per_atom": 108, "magnetic_order": "antiferromagnetic"}, "notes_on_the_results": {"notes": ["The direction of the lowest principal value lies 1° from a.", "The conductivity would be 20% higher without four-phonon scattering, and 3% lower in the relaxation-time approximation.", "Our own correction for the longest sound waves, which phono3py's mesh samples poorly, gives 11% of the conductivity.", "Tunnelling isn't calculated again for the mean values without four-phonon scattering, with one isotope of each element and in grains, but is held at 0.54 W/(m K).", "By the fitted force constants, the lowest optical mode at Γ is 84 cm⁻¹, with 81% of its kinetic energy on O (57% on O3 and 20% on O2) and 19% on Se; and the lowest mode of the waves that double the cell, at q = (1/2, 1/2, 0), is 69 cm⁻¹, with 37% of its kinetic energy on Se, 37% on O (16% on O2 and 14% on O3) and 25% on Mn.", "A separate calculation of its harmonic spectrum, by frozen waves, found no imaginary mode at its own wavevectors."]}, "run_times": {"this_property": ["Drawing of randomly displaced supercells: 2 s on 4 vCPUs (Intel Xeon).", "r²SCAN+U single point, 104 runs (spin-polarised): from 16 s (42 atoms, 16 k-points) to 62 s (70 atoms, 12 k-points) on 16 vCPUs (AMD EPYC), summing to 55 min.", "PBEsol+U single point (14 atoms, 63 k-points, spin-polarised): 18 s on 4 vCPUs (AMD EPYC).", "PBEsol+U single point, 2 runs (14 atoms, spin-polarised): 17 s (288 k-points) and 17 s (245 k-points) on 16 vCPUs (AMD EPYC).", "PBEsol+U relaxation (14 atoms, 120 k-points, spin-polarised, 6 steps): 25 s on 16 vCPUs (AMD EPYC).", "PBEsol+U single point with band energies, 3 runs (14 atoms, 245 k-points, spin-polarised): from 17 s (bands at 51 k-points) to 30 s (bands at 93 k-points) on 16 vCPUs (AMD EPYC), summing to 74 s.", "PBEsol+U DFPT permittivity and Born charges with their ground state (14 atoms, 245 k-points, 800-point k-mesh for the field's response in a reduced basis, spin-polarised): 9.9 min on 32 vCPUs (AMD EPYC).", "phono3py and FourPhonon, phonon Boltzmann transport with three-phonon scattering and randomly sampled four-phonon processes, after a fit of force constants to given forces (14 atoms, 490 three-phonon q-points): 5.2 min on 16 vCPUs (Intel Xeon).", "Together these used 22 vCPU-hours."]}}